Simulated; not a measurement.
{"formula": "Cu2MgSnTe4", "space_group": "I-42m", "property": "piezoelectric response", "method": {"name": "r²SCAN+rVV10, from the Berry phases and stresses of strained cells, the Born charges and the vibrations at Γ, at 0 K, with the response to a field in r²SCAN", "program": "dft", "known_error": "In our tests of r²SCAN on three crystals like wurtzite, d₃₃ was 2 to 20% from the measured one, and a soft crystal's coefficients, or those whose electrons' and atoms' parts largely cancel, can be much further off."}, "notes": ["The coefficients are the independent ones of one domain, in Voigt's notation, with x along a and y in the plane of a and b. e is for a held strain, and d for a free crystal.", "The remaining notes are on the crystal's structure and ground state.", "The ground state's two gaps alone don't show whether spin–orbit coupling has inverted the bands.", "r²SCAN+rVV10 puts Cu's and Ag's filled d levels too high, so such a compound's gap is typically 0.6 to 1.1 eV too narrow, and can close.", "With spin–orbit coupling a gap in r²SCAN+rVV10 is usually too narrow, unless the bands are inverted, so it needn't be nearer the real one than the gap without."], "caution": "Some of these results are doubtful; see the notes after them.", "structure": {"cell": {"a": 6.197, "c": 12.299}, "sites": [["Cu", "4d", 0, 0.5, 0.25], ["Mg", "2a", 0, 0, 0], ["Sn", "2b", 0, 0, 0.5], ["Te", "8i", 0.2497, 0.2497, 0.1405]], "relaxed_in": "r²SCAN+rVV10", "starting_structure": "a calculated one from the Open Quantum Materials Database"}, "values": {"largest_longitudinal_e_C_per_m2": 0.05, "largest_longitudinal_d_pC_per_N": 1.0, "largest_shear_d_pC_per_N": 2.6, "size_of_hydrostatic_d_pC_per_N": 0.0, "largest_longitudinal_g_mV_m_per_N": 8.1, "largest_thickness_coupling_k2_percent": 0.0, "largest_shear_thickness_coupling_k2_percent": 0.1, "largest_clamped_film_e31f_C_per_m2": 0.07, "largest_harvesting_figure_GPa": 0.0, "e_C_per_m2": {"e14": 0.07, "e36": 0.0}, "d_pC_per_N": {"d14": 2.6, "d36": -0.1}, "elastic_constants_GPa": {"C11": 64.9, "C12": 42.6, "C13": 41.9, "C33": 68.6, "C44": 25.8, "C66": 28.6}}, "ground_state": {"method": "r²SCAN+rVV10", "program": "dft", "energy_above_hull_meV_per_atom": 28, "magnetic_order": "none"}, "notes_on_the_results": {"notes": ["The longitudinal e is largest in size along (x, y, z) = (0.58, 0.58, 0.58), at +0.05 C/m². Of that, −0.53 comes from the electrons with the atoms held, and +0.58 from the atoms' shifts.", "A plate's most nearly longitudinal thickness vibration has a coupling k² of under 0.1%, however the plate is cut. A shear thickness vibration's k² is up to 0.1%, with the normal along the lattice's [110]. Its motion is along (x, y, z) = (0.00, 0.00, 1.00), with an e of 0.07 C/m² in size and a stiffness at zero field of 25.8 GPa. The static permittivity along that normal is 13.1.", "In a film that its substrate holds in the plane, the transverse coefficient e₃₁,f, which is the charge on its faces for a stretch in the plane, is up to 0.07 C/m² in size, with the film's normal along (x, y, z) = (0.54, 0.54, 0.65). With that normal, e₃₁,f is −0.07 C/m² for a stretch along (x, y, z) = (−0.46, −0.46, 0.76), against −0.02 for one across that. Of the −0.07, +0.46 comes from the electrons with the atoms held, and −0.53 from the atoms' shifts. The harvesting figure e₃₁,f²/ε is under 0.1 GPa.", "In size, the largest longitudinal d is 1.0 pC/N, along (x, y, z) = (0.58, 0.58, 0.58). The largest voltage coefficient g of a plate with electrodes on its faces, which is d over the free crystal's permittivity, both along its normal, is 8.1 mV m/N, along (x, y, z) = (0.58, 0.58, 0.57). The largest shear coefficient of any cut is 2.6 pC/N in size, with the field along a, and the shear in the plane normal to the field. The crystal isn't polar, so an equal pressure on all sides gives no polarisation.", "No total e here reaches 0.1 C/m², and two programs' values can differ by 0.02 C/m², so e and the figures that follow from it are rough.", "Spin–orbit coupling may invert the bands, and these values, which leave it out, could then be far off."]}, "run_times": {"this_property": ["r²SCAN+rVV10 finite-difference Γ-point phonons with their ground state (8 atoms, 144 k-points): 61 s on 16 vCPUs (AMD EPYC).", "r²SCAN DFPT permittivity and Born charges with their ground state (8 atoms, 144 k-points, 10×10×10 k-mesh for the density and further k-points of its own for the field's response): 90 s on 16 vCPUs (AMD EPYC).", "r²SCAN+rVV10 single point with Berry-phase polarisation (8 atoms, 8×8×8 k-mesh): 3.9 min on 4 vCPUs (AMD EPYC).", "r²SCAN+rVV10 single point with Berry-phase polarisation, 4 runs (8 atoms, 8×8×8 k-mesh): 63 to 93 s each on 16 vCPUs (AMD EPYC), summing to 5.0 min.", "Together these used 2.3 vCPU-hours."]}}